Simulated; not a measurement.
{"formula": "Mn2RhPt9", "space_group": "P4/mmm", "property": "relaxed structure and formation energy", "method": {"name": "r²SCAN", "program": "our DFT code", "known_error": "On magnetic metals in our tests, it missed measured formation enthalpies by 0.08 eV per atom and volumes by 2% on average. Its competing phases and elements may have used any of our builds. Put on one zero, their energies agreed within 0.13 meV per atom in nine of ten, but about one magnetic run in fifty ended in another state."}, "notes": ["A learned potential took the relaxation's first steps, and DFT finished it. No distortion of lower symmetry was looked for, except any that an order of spins or orbitals brings, so the crystal may be unstable against one.", "The values with spin–orbit coupling rest on a further run, with no atom moved and the spins started along c. All the others leave it out. In our tests on six compounds, our DFT code and VASP differed by 0.01 eV per atom on average in the coupling's effect on the formation energy.", "The hull is built from a list of measured and predicted phases of these elements, in the same method. Most of those were relaxed by a learned potential and then loosely by DFT, which in a few left the potential's cell as it was.", "In our tests the cohesive energies of 22 transition metals missed by 0.4 eV per atom on average, and a compound carries its elements' errors in proportion.", "The states at the Fermi level are averaged over about 0.1 eV.", "A label such as Pt1 counts that element's sites, in the structure's order.", "The formation energy is relative to antiferromagnetic δ-Mn (lower in r²SCAN than its usual form), fcc Rh and fcc Pt.", "Our list of phases has no other structure of this formula, so none was compared.", "The magnetic orders were compared without spin–orbit coupling, which is strong on Rh, and can change which is lowest.", "r²SCAN can give a metal moments that are too large, or that the real one lacks, and can choose the wrong order."], "values": {"formation_energy_eV_per_atom": -0.348, "energy_above_hull_meV_per_atom": 10, "cohesive_energy_eV_per_atom": 5.6, "band_gap_eV": 0.0, "states_at_fermi_level_per_eV_per_atom": 0.97, "unenhanced_sommerfeld_coefficient_mJ_per_K2_per_mol_of_atoms": 2.28, "density_g_per_cm3": 18.19, "volume_Å3_per_atom": 14.97, "magnetic_order": "antiferromagnetic", "kind_of_order_is_decided_in_this_method": true, "net_moment_μB_per_formula_unit": 0.0, "formation_energy_with_spin_orbit_eV_per_atom": -0.332, "band_gap_with_spin_orbit_eV": 0.0, "states_at_fermi_level_with_spin_orbit_per_eV_per_atom": 0.97, "dimensions_of_bonding": 3, "is_polar": false, "nearest_neighbours_Å": {"Mn–Pt": 2.75, "Pt–Pt": 2.76, "Rh–Pt": 2.77}, "neighbours": {"Mn": "12 Pt (4 at 2.75 and 8 at 2.77 Å) [cuboctahedron]", "Rh": "12 Pt (4 at 2.77 and 8 at 2.78 Å) [cuboctahedron]", "Pt1": "4 Rh at 2.77 Å and 8 Pt at 2.78 Å [cuboctahedron]", "Pt2": "8 Pt (4 at 2.76 and 4 at 2.77 Å) and 4 Mn at 2.77 Å [cuboctahedron]", "Pt3": "8 Pt (4 at 2.76 and 4 at 2.77 Å) and 4 Mn at 2.77 Å [cuboctahedron]", "Pt4": "2 Mn at 2.75 Å, 8 Pt (6 at 2.77 and 2 at 2.78 Å) and 2 Rh at 2.78 Å [cuboctahedron]"}, "shortest_distances_of_other_pairs_Å": {"Mn–Rh": 3.91, "Mn–Mn": 3.91, "Rh–Rh": 3.91}, "lowest_mixture_of_other_formulas": [{"formula": "MnRhPt6", "space_group": "Fm-3m", "share_of_atoms": 0.667, "formation_energy_eV_per_atom": -0.28, "structure_is_by_analogy": true}, {"formula": "MnPt3", "space_group": "Pm-3m", "share_of_atoms": 0.333, "formation_energy_eV_per_atom": -0.515, "structure_is_from": "the Materials Project"}], "energy_above_that_mixture_meV_per_atom": 10}, "structure": {"cell": {"a": 3.912, "c": 11.739}, "sites": [["Mn", "2g", 0, 0, 0.3329], ["Rh", "1a", 0, 0, 0], ["Pt", "1c", 0.5, 0.5, 0], ["Pt", "2e", 0, 0.5, 0.5], ["Pt", "2h", 0.5, 0.5, 0.3347], ["Pt", "4i", 0, 0.5, 0.1681]], "relaxed_in": "r²SCAN", "before_relaxation": {"source": "a calculated one from the Alexandria database", "space_group": "P4/mmm", "cell": {"a": 3.933, "c": 11.816}, "sites": [["Mn", "2g", 0, 0, 0.3329], ["Rh", "1a", 0, 0, 0], ["Pt", "1c", 0.5, 0.5, 0], ["Pt", "2e", 0, 0.5, 0.5], ["Pt", "2h", 0.5, 0.5, 0.335], ["Pt", "4i", 0, 0.5, 0.1691]]}}, "run_times": {"relaxation_and_ground_state": ["The learned potential PET-OMat, first guess at the structure, which DFT may not use (12 atoms): 10 s on 4 vCPUs (AMD EPYC).", "Our DFT code, r²SCAN single point, 4 runs (12 atoms, spin-polarised): from 24 s to 63 s (both of those: 256 k-points, light settings) on 4 vCPUs, summing to 2.4 min.", "Our DFT code, r²SCAN single point, 14 runs (spin-polarised): from 11 s (24 atoms, 128 k-points, light settings) to 81 s (24 atoms, 400 k-points) on 16 vCPUs, summing to 6.7 min.", "Our DFT code, r²SCAN relaxation, 6 runs (spin-polarised): from 15 s (12 atoms, 196 k-points, 5 steps) to 74 s (24 atoms, 400 k-points, 4 steps) on 16 vCPUs, summing to 3.9 min.", "Our DFT code, r²SCAN single point with band energies (24 atoms, 400 k-points, bands at 72 k-points, spin-polarised): 64 s on 16 vCPUs (AMD EPYC).", "Our DFT code, r²SCAN single point with density of states (24 atoms, 64 k-points, 512-point k-mesh for the density of states, spin-polarised): 29 s on 16 vCPUs (AMD EPYC).", "Our DFT code, r²SCAN+SOC single point with density of states (24 atoms, 64 k-points, 512-point k-mesh for the density of states): 2.5 min on 16 vCPUs (AMD EPYC).", "Together these used 4.1 vCPU-hours."]}}